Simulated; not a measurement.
{"formula": "GaSnSbO6", "space_group": "P-31c", "property": "effective masses", "method": {"name": "r²SCAN without spin–orbit coupling or phonons, as the bare bands' conductivity masses, averaged over each edge's carriers at 300 K", "program": "The DFT code and BoltzTraP2 26.3.1", "known_error": "We have no test on bands as narrow as its holes', whose masses depend strongly on the functional, and whose real carriers often hop as small polarons, while in our tests the electrons' masses of 12 semiconductors were 8% off HSE06's."}, "notes": ["A carrier's mass is the harmonic mean over directions.", "The distance to the next band is the least at one k-point, among the states within 0.1 eV of the edge.", "Coordinates of k are in the reciprocal axes of the conventional cell.", "The remaining notes are on the crystal's structure and ground state.", "The gap of an oxide of Zn, Cd, In or tetravalent Sn in r²SCAN is often half the real one."], "caution": "Some of these results are doubtful; see the notes after them.", "values": {"electron_mass_mₑ": 0.22, "electron_masses_by_direction_mₑ": {"in the ab plane": 0.22, "along c": 0.23}, "electron_density_of_states_mass_mₑ": 0.22, "effective_density_of_conduction_states_at_300_K_per_cm3": 2.6e+18, "conduction_bottom_at": "Γ", "distance_to_the_next_conduction_band_eV": 2.9, "hole_mass_mₑ": 5.7, "hole_masses_by_direction_mₑ": {"in the ab plane": 22, "along c": 2.3}, "hole_density_of_states_mass_mₑ": 22, "effective_density_of_valence_states_at_300_K_per_cm3": 2.6e+21, "valence_top_at": "near k = (0.16, 0.02, 0)", "distance_to_the_next_valence_band_eV": 0.0}, "structure": {"cell": {"a": 5.071, "c": 8.902}, "sites": [["Ga", "2c", "1/3", "2/3", 0.25], ["Sn", "2b", 0, 0, 0], ["Sb", "2d", "2/3", "1/3", 0.25], ["O", "12i", 0.0008, 0.3435, 0.1304]], "relaxed_in": "r²SCAN", "starting_structure": "a calculated one from the Alexandria database"}, "ground_state": {"method": "r²SCAN", "program": "dft", "energy_above_hull_meV_per_atom": 50, "magnetic_order": "none"}, "notes_on_the_results": {"notes": ["The valence band comes within 0.02 eV of its top at Γ too.", "A check of the slopes at some points suggests that the interpolation makes the holes about 9% too heavy."]}, "run_times": {"this_property": ["r²SCAN single point with band energies, 2 runs (18 atoms, 48 k-points): 9 s (bands at 1 k-point) and 15 s (bands at 40 k-points) on 4 vCPUs (AMD EPYC).", "r²SCAN single point with band energies, 5 runs (18 atoms, 48 k-points): from 13 s (bands at 243 k-points) to 19 s (bands at 320 k-points) on 16 vCPUs (AMD EPYC), summing to 83 s.", "BoltzTraP2, band interpolation and Boltzmann transport (18 atoms, 6 bands, 758 irreducible k-points): 55 s on 4 vCPUs (AMD EPYC).", "Together these used 27 vCPU-minutes."]}}